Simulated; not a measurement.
{"formula": "Ca3BiP", "space_group": "P4/mbm", "property": "spin–orbit splittings at the band edges", "method": {"name": "r²SCAN with spin–orbit coupling", "program": "dft", "known_error": "In our tests on 11 semiconductors with no atom heavier than tellurium, r²SCAN's split-off energies were typically 5% under the measured ones (in Carrier and Wei, arXiv:cond-mat/0403409), while its gaps are usually too narrow, and its spin splittings have had only one test against measurement (Sakano et al., arXiv:1205.3005)."}, "notes": ["The bands, and so the gap, were made self-consistent with spin–orbit coupling, with no atom moved.", "The crystal has an inversion, which with time reversal keeps every level twofold, so no band's spins are split.", "The remaining notes are on the crystal's structure and ground state.", "The ground state's two gaps alone don't show whether spin–orbit coupling has inverted the bands.", "Without spin–orbit coupling, the gap in r²SCAN+rVV10 of a compound of Pb, Bi or Po can be far wider than the real one, as it is in PbTe and Bi₂Te₃.", "With spin–orbit coupling a gap in r²SCAN+rVV10 is usually too narrow, unless the bands are inverted, so it needn't be nearer the real one than the gap without."], "caution": "Some of these results are doubtful; see the notes after them.", "structure": {"cell": {"a": 7.518, "c": 5.466}, "sites": [["Ca", "2a", 0, 0, 0], ["Ca", "4h", 0.1793, 0.6793, 0.5], ["Bi", "2d", 0, 0.5, 0], ["P", "2b", 0, 0, 0.5]], "relaxed_in": "r²SCAN+rVV10", "starting_structure": "a calculated one from the Alexandria database"}, "values": {"r²SCAN_gap_without_the_coupling_eV": 0.83, "r²SCAN_gap_with_the_coupling_eV": 0.52, "valence_top_at": "Γ", "conduction_bottom_at": "Γ", "valence_spin_splitting_meV": 0, "valence_spin_splitting_coefficient_α_eV_Å": 0, "conduction_spin_splitting_meV": 0, "conduction_spin_splitting_coefficient_α_eV_Å": 0}, "ground_state": {"method": "r²SCAN+rVV10", "program": "dft", "energy_above_hull_meV_per_atom": 25, "magnetic_order": "none"}, "notes_on_the_results": {"notes": ["In so narrow a gap the coupling may have inverted the bands, which this calculation doesn't check.", "Without the coupling, the valence edge at Γ has three levels within 426 meV. With it, the second pair of levels there lies 201 meV lower than the first, and the third 892 meV lower. The closest fit to one threefold level has a split-off energy of 692 meV. That doesn't count as a value, since levels so far apart may be unrelated, and fit by chance.", "Without the coupling, the conduction edge isn't a threefold level that lies clear of the other bands, so it gets no split-off energy.", "The remaining notes are on the crystal's structure and ground state.", "The crystal lies 25 meV per atom above another structure of this formula, one from OQMD in space group Pnma."]}, "run_times": {"this_property": ["r²SCAN single point, 2 runs (10 atoms): 8 s (45 k-points) and 19 s (175 k-points) on 4 vCPUs (AMD EPYC).", "r²SCAN single point with band energies, 2 runs (10 atoms, 72 k-points): 9 s (bands at 3 k-points) and 22 s (bands at 66 k-points) on 4 vCPUs (AMD EPYC).", "r²SCAN+SOC single point with band energies (10 atoms, 48 k-points, with a search for the band edges over many further k-points): 10 s on 16 vCPUs (AMD EPYC).", "Together these used 6.5 vCPU-minutes."]}}